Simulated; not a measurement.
{"formula": "Cu2InBSe4", "space_group": "I-4", "property": "lattice thermal conductivity", "of": {"temperature_K": 300}, "method": {"name": "the phonons' Boltzmann equation with three-phonon, four-phonon and isotope scattering, and wave-like tunnelling between branches, on forces from r²SCAN", "program": "The DFT code, phono3py 4.13 and FourPhonon 1.3, with our own scripts for the force constants", "known_error": "In our test of r²SCAN near 300 K on 44 crystals that are bonded in three dimensions, it lay typically 13% above single crystals' measured values and 50% above polycrystals', and one in ten was off by a factor of 2."}, "notes": ["The crystal is taken as perfectly ordered, and any mixing of its elements on one kind of site, as in a solid solution, would usually lower the conductivity, and greatly if their masses differ widely.", "The conductivity is a mean over directions, for the perfect lattice as it is at 0 K, whether or not that survives to this temperature.", "The force constants were fitted to the forces in 178 randomly displaced supercells, with Born charges found by perturbation theory with r²SCAN.", "The strongest bonds set the cubic forces' share, which says little of a loosely held atom.", "The carriers' medians are weighted by the heat that each mode carries, and that of the free path needn't be the product of the other two. These medians follow whichever modes still carry the heat, so more scattering can raise them.", "Branches are counted from the lowest at each wavevector.", "The phonons' mesh has 1,210 wavevectors, and a listed mode's share of the heat is that of all its equivalent wavevectors together. The modes nearest Γ also stand for the longer waves that the mesh misses, so their shares, and those of the lowest frequencies, depend on the mesh.", "Tunnelling between branches is in the conductivity, and is left out of the shares of the heat and of the medians.", "The grains' walls are taken to scatter every phonon. The values by axis within one grain have the bulk crystal's tunnelling.", "An element's sites are numbered in the order in which the structure lists them.", "Wavevectors q are in the reciprocal axes of the conventional cell.", "The remaining notes are on the crystal's structure and ground state.", "r²SCAN puts Cu's and Ag's filled d levels too high, so such a compound's gap is typically 0.6 to 1.1 eV too narrow, and can close."], "values": {"conductivity_W_per_m_K": 3.3, "conductivity_by_axis_W_per_m_K": {"a": 3.4, "b": 3.4, "c": 3.3}, "isotopically_pure_conductivity_W_per_m_K": 3.4, "conductivity_in_100_nm_grains_W_per_m_K": 1.8, "conductivity_by_axis_within_one_100_nm_grain_W_per_m_K": {"a": 1.9, "b": 1.9, "c": 1.7}, "frequency_below_which_heat_is_carried_in_100_nm_grains_cm-1": {"50%": 43, "90%": 87}, "percent_of_heat_by_the_lowest_three_branches_in_100_nm_grains": 80, "lattice_thermal_diffusivity_mm2_per_s": 1.8, "isochoric_heat_capacity_MJ_per_m3_K": 1.83, "heat_carriers": {"median_free_path_nm": 71, "median_speed_km_per_s": 2.2, "median_lifetime_ps": 33, "percent_of_heat_capacity_that_carries_half_the_heat": 0.4}, "frequency_below_which_heat_is_carried_cm-1": {"50%": 33, "90%": 67}, "percent_of_heat_by_frequency_cm-1": {"0 to 20": 17, "20 to 30": 27, "30 to 40": 20, "40 to 50": 14, "50 to 60": 9, "60 to 70": 3, "70 to 80": 3, "80 to 90": 2, "over 90": 5}, "percent_of_heat_by_branch": {"1": 31, "2": 31, "3": 26, "4": 1, "5": 3, "6": 2, "7 to 24": 5}, "modes_that_carry_the_most_heat": [{"branch": 3, "at": "q = (1/11, 0, 0)", "equivalent_wavevectors": 4, "frequency_cm-1": 23, "speed_km_per_s": 4.2, "lifetime_ps": 97, "percent_of_heat": 7.7}, {"branch": 3, "at": "q = (1/11, 0, 1/5)", "equivalent_wavevectors": 8, "frequency_cm-1": 37, "speed_km_per_s": 4.3, "lifetime_ps": 41, "percent_of_heat": 6.4}, {"branch": 2, "at": "q = (1/11, 0, 0)", "equivalent_wavevectors": 4, "frequency_cm-1": 15, "speed_km_per_s": 2.6, "lifetime_ps": 150, "percent_of_heat": 4.7}, {"branch": 3, "at": "q = (0, 0, 1/5)", "equivalent_wavevectors": 2, "frequency_cm-1": 26, "speed_km_per_s": 4.2, "lifetime_ps": 88, "percent_of_heat": 4.1}, {"branch": 1, "at": "q = (1/11, 0, 1/5)", "equivalent_wavevectors": 8, "frequency_cm-1": 15, "speed_km_per_s": 1.9, "lifetime_ps": 130, "percent_of_heat": 3.8}, {"branch": 1, "at": "q = (1/11, 1/11, 0)", "equivalent_wavevectors": 4, "frequency_cm-1": 15, "speed_km_per_s": 1.9, "lifetime_ps": 220, "percent_of_heat": 3.3}, {"branch": 2, "at": "q = (1/11, 1/11, 1/5)", "equivalent_wavevectors": 8, "frequency_cm-1": 21, "speed_km_per_s": 2.1, "lifetime_ps": 72, "percent_of_heat": 2.3}, {"branch": 3, "at": "q = (1/11, 1/11, 1/5)", "equivalent_wavevectors": 8, "frequency_cm-1": 47, "speed_km_per_s": 4.3, "lifetime_ps": 16, "percent_of_heat": 2.2}], "heat_capacity_weighted_anharmonic_linewidth_percent_of_frequency": 3.1, "cubic_forces_at_classical_thermal_displacements_percent_of_harmonic": 19, "four_phonon_percent_of_heat_carrying_phonons_scattering": 11, "tunnelling_percent_of_conductivity": 4}, "structure": {"cell": {"a": 5.515, "c": 10.827}, "sites": [["Cu", "2a", 0, 0, 0], ["Cu", "2c", 0, 0.5, 0.25], ["In", "2b", 0, 0, 0.5], ["B", "2d", 0, 0.5, 0.75], ["Se", "8g", 0.2059, 0.2615, 0.8579]], "relaxed_in": "r²SCAN", "starting_structure": "a calculated one from the Open Quantum Materials Database"}, "ground_state": {"method": "r²SCAN", "program": "dft", "energy_above_hull_meV_per_atom": 51, "magnetic_order": "none"}, "notes_on_the_results": {"notes": ["The conductivity would be 12% higher without four-phonon scattering, and unchanged in the relaxation-time approximation.", "Our own correction for the longest sound waves, which phono3py's mesh samples poorly, gives 17% of the conductivity.", "Tunnelling isn't calculated again for the mean values without four-phonon scattering, with one isotope of each element and in grains, but is held at 0.14 W/(m K).", "By the fitted force constants, the lowest optical mode at Γ is 60 cm⁻¹, moving the atoms mostly perpendicular to c, with 49% of its kinetic energy on Cu (34% on Cu2 and 15% on Cu1), 34% on Se and 16% on In; and the lowest mode of the waves that double the cell, at the zone-boundary point q = (0, 0, 1), is 52 cm⁻¹, moving the atoms mostly perpendicular to c, with 43% of its kinetic energy on Se, 31% on Cu (20% on Cu2 and 11% on Cu1) and 24% on In.", "A separate calculation of its harmonic spectrum, by frozen waves, found no imaginary mode at its own wavevectors."]}, "run_times": {"this_property": ["Drawing of randomly displaced supercells: 2 s on 4 vCPUs (Intel Xeon).", "r²SCAN single point, 76 runs: from 10 s (40 atoms, 9 k-points) to 35 s (40 atoms, 24 k-points) on 16 vCPUs (AMD EPYC), summing to 22 min.", "r²SCAN single point, 106 runs: from 19 s (24 atoms, 9 k-points) to 70 s (32 atoms, 12 k-points) on 4 vCPUs (AMD EPYC), summing to 67 min.", "r²SCAN DFPT permittivity and Born charges with their ground state (8 atoms, 128 k-points, 432-point k-mesh for the density and further k-points of its own for the field's response): 9.1 min on 4 vCPUs (Intel Xeon Platinum 8488C).", "phono3py and FourPhonon, phonon Boltzmann transport with three-phonon scattering and randomly sampled four-phonon processes, after a fit of force constants to given forces (8 atoms, 1,210 three-phonon q-points): 2.8 min on 16 vCPUs (AMD EPYC).", "Together these used 12 vCPU-hours."]}}